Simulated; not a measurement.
{"formula": "Sc6NiSn2", "space_group": "P-62m", "property": "electric field gradients and quadrupole couplings", "method": {"name": "r²SCAN", "program": "our DFT code", "known_error": "In our tests on 74 crystals, none a known magnet or with a U, 83 quadrupole couplings lay typically 10% from the measured ones, but small ones can be far off, and in four salts with nearly degenerate d orbitals Fe's Mössbauer splittings were mostly 1.6 to 3 times too large."}, "notes": ["The gradients are for atoms at rest. Vzz is the tensor's principal value of largest size. A coupling is the size of eQVzz/h, for the isotope's tabulated quadrupole moment Q (Stone, IAEA, INDC(NDS)-0833, 2021). A site's number counts its element's sites in the structure's order.", "Spin–orbit coupling is left out, which can move the gradients at and beside Sn. In our tests it moved some heavy elements' by next to nothing, and Bi's in Bi₂Se₃ by over half.", "The gradient at Ni is less sure than the known error says. In our repeats of gradients over 0.3 × 10²¹ V/m² that passed our other checks, our DFT code's and VASP's sizes differed by over a quarter at 17 of 48 sites of Ni and 12 of 44 of Ir, against 4% of all others.", "The gradients are those of the magnetic state, whose order, uneven filling of the orbitals or slight distortion can give a site a gradient or an asymmetry that the structure's symmetry forbids. Where it makes a site's atoms differ, the largest is given. An NQR line leaves out the hyperfine field of that order, which would split it.", "The remaining notes are on the crystal's structure and ground state.", "r²SCAN can give a metal moments that are too large, or that the real one lacks, and can choose the wrong order."], "caution": "Some of these results are doubtful; see the notes after them.", "values": {"sites": {"Sc1": {"Vzz_1e21_V_per_m2": 1.32, "asymmetry": 0.69, "Vzz_axis": "at right angles to c", "isotope": "45Sc", "quadrupole_coupling_size_MHz": 7.02, "highest_NQR_line_MHz": 1.43}, "Sc2": {"Vzz_1e21_V_per_m2": 1.23, "asymmetry": 0.04, "Vzz_axis": "at right angles to c", "isotope": "45Sc", "quadrupole_coupling_size_MHz": 6.55, "highest_NQR_line_MHz": 1.4}, "Ni": {"Vzz_1e21_V_per_m2": 7.37, "asymmetry": 0.0, "isotope": "61Ni", "quadrupole_coupling_size_MHz": 28.9, "highest_NQR_line_MHz": 14.4}, "Sn": {"Vzz_1e21_V_per_m2": 16.3, "asymmetry": 0.0}}}, "structure": {"cell": {"a": 7.977, "c": 3.597}, "sites": [["Sc", "3f", 0.3949, 0, 0], ["Sc", "3g", 0.7622, 0, 0.5], ["Ni", "1a", 0, 0, 0], ["Sn", "2d", "1/3", "2/3", 0.5]], "relaxed_in": "r²SCAN", "starting_structure": "a calculated one from the Alexandria database"}, "ground_state": {"method": "r²SCAN", "program": "our DFT code", "energy_above_hull_meV_per_atom": 15, "magnetic_order": "ferromagnetic"}, "notes_on_the_results": {"notes": ["At Ni and Sn, a coarser mesh of k-points may change the gradient by up to a quarter, or by 0.04 × 10²¹ V/m² where it is small."]}, "run_times": {"this_property": ["Our DFT code, r²SCAN single point with electric field gradients, 2 runs (9 atoms, spin-polarised): 69 s (1,152 k-points) and 1.8 min (2,783 k-points) on 16 vCPUs (AMD EPYC)."]}}